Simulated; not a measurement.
{"material": "amorphous Al₆₅Si₃₅ oxynitride with 7% N", "family": "silicate glasses and oxynitrides", "design": {"base": "Al", "second": "Si", "second_percent": 35, "third": null, "third_percent": 0, "fourth": null, "fourth_percent": 0, "nitrogen": 7}, "nominal_atomic_percent": {"Al": 24.82, "N": 4.33, "O": 57.48, "Si": 13.37}, "method": "One cell of this glass, which learned potentials quenched from the melt and DFT then relaxed. One cell's values scatter about the glass's. Springs kept the hot anions from pairing. So fast a quench leaves more disorder than a real glass has, and the composition may really crystallise or unmix. VASP then calculated the cells in r²SCAN+rVV10 at one k-point, without spin. A cell counts as relaxed if no force is over 0.15 eV/Å. A learned potential proposes how the ions follow a strain or a field, and directions in which it slides are pinned. That can leave one cell's modulus a fifth too high. The moduli are Voigt's averages, an upper bound. Neighbours are counted within 1.32 times the cation's usual distance to its three nearest anions, and their means are over the cations. The mean bond length averages each kind of bond's median. The formation energy is from the elements' crystals and molecules, whose runs had their own cutoff and k-meshes, with no correction. The electrons' responses are plain r²SCAN's. The spectrum is of independent electrons on a finer mesh, with the empty bands raised by HSE06's shift. Tauc's line is fitted where α is 30,000 to 200,000 per cm, and no gap is given where it ends well below the cells' lowest transitions. The index is at 633 nm, from ε∞ in a finite field, with that spectrum's dispersion.", "check_against_measurements": {"summary": "Against measurements on dense films and bulk glasses of oxides and oxynitrides, this method's mean error, and its root-mean-square error in a change, were: density 1% low and 5% (45 cases); Young's modulus 18% low and 21% (29 cases); index 1% high and 3% (34 cases); dielectric constant κ 3% low and 37% (76 cases); Tauc gap 13% low and 23% (31 cases, and 1 with no value). Over amorphous materials of all sorts, they were 1% high and 2% for 50 bond lengths, and 1% high and 13% for 53 coordination numbers. No formation energy or thermal conductivity was compared.", "properties": {"density": {"bar": "met", "least_change_taken_as_resolved": "12%"}, "Young's modulus": {"bar": "missed, with an error in a change of 21% (23% among films), against a bar of 11% and 64% for predicting no change", "least_change_taken_as_resolved": "26%"}, "refractive index": {"bar": "missed, with an error in a change of 4.1% among films, against a bar of 3.5% and 19% for predicting no change", "least_change_taken_as_resolved": "7%"}, "dielectric constant κ": {"bar": "missed, with an error in a change of 37% (45% among films), against a bar of 15% and 90% for predicting no change", "least_change_taken_as_resolved": "57%"}, "Tauc gap": {"bar": "missed, with an error in a change of 23%, against a bar of 9% and 39% for predicting no change", "least_change_taken_as_resolved": "26%"}, "mean bond length": {"bar": "missed, with an error in a change of 2.7% among films, against a bar of 2% and 22% for predicting no change", "least_change_taken_as_resolved": "4%"}, "mean coordination number": {"bar": "missed, with an error in a change of 13% (15% among films), against a bar of 10% and 69% for predicting no change", "least_change_taken_as_resolved": "17%"}}}, "atoms_in_the_cell": {"Al": 25, "N": 5, "O": 58, "Si": 14}, "density_g_per_cm3": 2.954, "youngs_modulus_gpa": 141.904, "mean_coordination": 4.359, "mean_bond_length_angstrom": 1.759, "formation_energy_ev_per_atom": -2.925, "bulk_modulus_gpa": 98.975, "shear_modulus_gpa": 56.265, "failures": [], "structure_from_the_learned_potential": {"cubic_cell_side_angstrom": 10.519, "positions_angstrom": {"Al": [[6.753, 0.622, 10.105], [2.233, 4.833, 2.864], [9.95, 6.632, 4.312], [0.318, 7.391, 9.701], [4.244, 8.797, 2.845], [4.307, 3.862, 0.803], [0.717, 0.77, 1.3], [2.078, 2.082, 9.721], [9.398, 3.915, 6.764], [5.554, 8.932, 9.035], [5.682, 10.347, 5.029], [7.973, 2.134, 4.81], [3.983, 4.235, 8.291], [1.021, 8.205, 6.801], [7.21, 8.654, 3.429], [4.421, 6.314, 10.158], [2.005, 2.715, 6.464], [9.758, 8.383, 1.379], [8.834, 9.041, 8.861], [2.548, 10.379, 5.247], [7.437, 7.534, 0.435], [2.864, 2.222, 3.314], [7.214, 5.363, 5.02], [0.893, 0.041, 8.315], [8.381, 8.328, 5.708]], "N": [[9.133, 7.86, 10.211], [1.65, 5.649, 1.386], [7.262, 5.933, 1.306], [3.316, 4.607, 9.939], [6.758, 6.032, 6.665]], "O": [[8.18, 6.881, 4.509], [8.033, 3.815, 5.529], [10.027, 4.949, 4.004], [6.748, 8.923, 5.244], [7.198, 9.543, 9.413], [8.508, 3.688, 0.431], [6.175, 10.081, 3.086], [7.568, 2.092, 2.403], [10.185, 2.084, 1.604], [2.875, 7.732, 2.621], [7.64, 5.592, 9.232], [9.202, 2.758, 8.008], [9.364, 5.565, 7.207], [1.078, 3.353, 10.268], [6.143, 5.099, 3.682], [1.398, 3.296, 3.449], [8.3, 7.921, 7.542], [10.304, 9.994, 2.078], [3.122, 7.424, 10.396], [6.374, 1.494, 4.397], [10.23, 7.797, 5.693], [1.153, 9.904, 4.324], [8.006, 8.513, 1.857], [3.614, 1.989, 0.18], [4.559, 2.623, 8.011], [5.703, 7.613, 2.906], [5.146, 8.228, 7.529], [9.582, 2.201, 4.145], [10.39, 7.782, 3.055], [6.922, 1.457, 8.419], [2.647, 1.685, 5.118], [9.478, 0.131, 8.222], [2.895, 4.29, 6.779], [4.012, 9.703, 4.461], [0.432, 3.442, 5.922], [5.777, 0.994, 1.012], [1.197, 0.529, 10.069], [8.174, 1.072, 6.202], [4.002, 9.747, 1.364], [2.297, 1.042, 2.074], [8.897, 9.479, 4.293], [2.021, 6.834, 6.789], [0.41, 8.66, 8.432], [0.923, 8.13, 0.695], [5.774, 7.6, 10.182], [2.21, 5.56, 4.452], [4.752, 5.829, 8.344], [5.926, 3.861, 0.007], [1.77, 1.751, 7.946], [4.996, 0.138, 9.138], [0.854, 5.823, 9.332], [4.666, 5.667, 1.401], [1.786, 9.856, 6.814], [3.525, 3.679, 2.436], [4.509, 1.491, 2.809], [8.332, 1.057, 0.116], [4.329, 6.305, 5.789], [5.088, 0.486, 6.537]], "Si": [[6.201, 1.188, 2.706], [2.236, 7.264, 1.229], [0.017, 3.448, 4.259], [5.95, 6.03, 2.378], [5.278, 6.712, 7.037], [10.378, 9.381, 3.617], [5.298, 1.212, 7.91], [3.966, 0.817, 1.322], [8.467, 1.385, 7.722], [7.314, 4.718, 0.128], [8.683, 2.244, 1.141], [8.013, 6.221, 7.771], [1.643, 4.86, 10.365], [2.807, 5.783, 5.9]]}}, "structure_relaxed_by_dft": {"cubic_cell_side_angstrom": 10.511, "positions_angstrom": {"Al": [[6.748, 0.623, 10.094], [2.235, 4.827, 2.863], [9.943, 6.625, 4.303], [0.313, 7.385, 9.687], [4.253, 8.791, 2.837], [4.303, 3.844, 0.795], [0.722, 0.769, 1.297], [2.076, 2.079, 9.706], [9.4, 3.915, 6.769], [5.536, 8.931, 9.039], [5.671, 10.327, 5.022], [7.972, 2.121, 4.828], [3.978, 4.24, 8.276], [1.014, 8.198, 6.795], [7.207, 8.645, 3.425], [4.41, 6.31, 10.148], [2.007, 2.713, 6.458], [9.744, 8.38, 1.372], [8.824, 9.032, 8.857], [2.543, 10.37, 5.241], [7.422, 7.528, 0.44], [2.871, 2.221, 3.314], [7.21, 5.356, 5.014], [0.897, 0.038, 8.313], [8.366, 8.318, 5.705]], "N": [[9.116, 7.839, 10.201], [1.642, 5.648, 1.387], [7.256, 5.926, 1.312], [3.308, 4.603, 9.927], [6.757, 6.031, 6.657]], "O": [[8.169, 6.872, 4.497], [8.03, 3.807, 5.538], [10.015, 4.94, 4.001], [6.736, 8.907, 5.24], [7.187, 9.537, 9.403], [8.519, 3.696, 0.424], [6.152, 10.06, 3.082], [7.562, 2.102, 2.39], [10.186, 2.085, 1.609], [2.876, 7.731, 2.624], [7.624, 5.595, 9.227], [9.202, 2.766, 8.021], [9.365, 5.567, 7.204], [1.078, 3.345, 10.266], [6.125, 5.087, 3.688], [1.404, 3.29, 3.448], [8.297, 7.918, 7.533], [10.287, 9.991, 2.066], [3.115, 7.427, 10.382], [6.385, 1.476, 4.395], [10.218, 7.798, 5.681], [1.144, 9.914, 4.315], [7.997, 8.504, 1.854], [3.612, 1.989, 0.175], [4.566, 2.636, 7.998], [5.699, 7.602, 2.904], [5.144, 8.232, 7.527], [9.572, 2.183, 4.143], [10.379, 7.78, 3.048], [6.918, 1.464, 8.416], [2.646, 1.684, 5.114], [9.478, 0.133, 8.237], [2.892, 4.289, 6.766], [4.001, 9.69, 4.456], [0.432, 3.427, 5.92], [5.775, 0.979, 1.009], [1.207, 0.52, 10.062], [8.187, 1.061, 6.214], [3.998, 9.73, 1.35], [2.302, 1.036, 2.072], [8.874, 9.473, 4.28], [2.014, 6.829, 6.791], [0.402, 8.657, 8.424], [0.915, 8.124, 0.692], [5.763, 7.595, 10.18], [2.202, 5.559, 4.445], [4.748, 5.831, 8.336], [5.928, 3.847, 0.021], [1.768, 1.745, 7.936], [4.99, 0.148, 9.131], [0.845, 5.814, 9.325], [4.661, 5.662, 1.391], [1.787, 9.847, 6.808], [3.523, 3.676, 2.426], [4.511, 1.494, 2.807], [8.329, 1.065, 0.106], [4.323, 6.311, 5.781], [5.09, 0.493, 6.525]], "Si": [[6.204, 1.185, 2.702], [2.232, 7.265, 1.231], [0.017, 3.434, 4.254], [5.939, 6.018, 2.378], [5.277, 6.715, 7.028], [10.361, 9.382, 3.61], [5.297, 1.221, 7.899], [3.962, 0.814, 1.319], [8.474, 1.388, 7.737], [7.313, 4.717, 0.13], [8.685, 2.251, 1.136], [8.008, 6.219, 7.766], [1.638, 4.854, 10.361], [2.801, 5.782, 5.895]]}}, "run_times": ["melt and quench on the learned potential PET-MAD-S 1.6 (with VASP's single points, to correct its pressure), 6 runs (97 to 102 atoms): 5,917 to 7,199 s each on 4 vCPUs (AMD EPYC).", "r²SCAN+rVV10 relaxation in VASP, 6 runs (97 to 102 atoms): 201 to 452 s each on 16 vCPUs (AMD EPYC, Intel Xeon).", "r²SCAN response to a field in VASP, 4 runs (97 to 102 atoms): 728 to 1,171 s each on 16 vCPUs (AMD EPYC).", "r²SCAN+rVV10 force constants in VASP, 4 runs (97 to 102 atoms): 324 to 545 s each on 16 vCPUs (AMD EPYC, Intel Xeon).", "r²SCAN+rVV10 elastic constants in VASP, 6 runs (97 to 102 atoms): 564 to 930 s each on 16 vCPUs (AMD EPYC).", "HSE06 levels in VASP, 4 runs (97 to 102 atoms): 110 to 150 s each on 16 vCPUs (AMD EPYC, Intel Xeon).", "r²SCAN optical spectrum in VASP, 4 runs (97 to 102 atoms): 498 to 622 s each on 16 vCPUs (AMD EPYC)."]}